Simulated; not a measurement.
{"formula": "Ti5Zn2Ga", "space_group": "I4/mmm", "property": "optical response and colour of a metal", "method": {"name": "r²SCAN", "program": "dft", "known_error": "In our tests on 21 metals, its reflectance near 633 nm missed the measured one by 4 percentage points in the median, but by 19 to 28 in copper, TiN and AuAl₂, and in an earlier test by 38 in VN."}, "notes": ["The spectrum is that of independent particles, without local fields or spin–orbit coupling. The free electrons' damping isn't calculated, but taken as 0.1 eV. The transitions between bands are smeared by 0.1 eV, and their lifetimes, which would smooth peaks and dips, are left out.", "A reflectance is a flat surface's at normal incidence, and the colour is that of its mirror reflection in daylight. They and ε are means over polarisations. The film is free-standing and has that mean ε, and the sunlight is AM1.5G. The sphere is far smaller than the wavelength, and a value for a range is a mean over photon energy.", "These are the figures of the magnetic order that is given, and can change much with that order. The plasma energy and colour can be far off if the moments are false.", "The lowest plasmon is taken as the first energy at which ε₁ rises through zero with an ε₂ under 2, or under 5 if that zero is sharp. The strongest peak of energy loss can lie far higher. Over 8 eV ε₁ often grazes zero, so the plasmon can be many eV wide, and another zero could have counted. Its energy hasn't been tested against measurement.", "The remaining notes are on the crystal's structure and ground state.", "r²SCAN can give a metal moments that are too large, or that the real one lacks, and can choose the wrong order."], "caution": "The crystal's structure or ground state is in some doubt; see the notes after the results.", "values": {"unscreened_plasma_energy_of_free_electrons_eV": 3.48, "least_unscreened_plasma_energy_over_polarisations_eV": 2.16, "polarisation_of_plasmon_and_onset": "across c", "lowest_plasmon_eV": 15.76, "interband_onset_eV": null, "reflectance_percent": {"450 nm": 50, "550 nm": 54, "633 nm": 56, "650 nm": 56}, "permittivity_at_633_nm": {"ε1": -1.4, "ε2": 22}, "interband_ε2": {"0.5 eV": 57, "0.75 eV": 50, "1 eV": 37, "1.25 eV": 30, "1.5 eV": 27, "2 eV": 21, "3 eV": 13, "5 eV": 7.7}, "plasmonic_quality_−ε1/ε2_at_633_nm": 0.06, "colour_CIELAB": {"L*": 79, "a*": 0, "b*": 4, "C*": 4}, "sunlight_absorbed_by_an_opaque_piece_percent": 42, "daylight_through_a_10_nm_film_percent": 23, "width_of_hyperbolic_range_eV": 0.0, "absorption_of_a_small_sphere_in_water_um2_per_um3": {"400 to 700 nm": 16, "700 to 1350 nm": 5.0}, "mean_interband_ε2_from_800_to_2500_nm": 39}, "structure": {"cell": {"a": 3.972, "c": 16.081}, "sites": [["Ti", "2a", 0, 0, 0], ["Ti", "8g", 0, 0.5, 0.128], ["Zn", "4e", 0, 0, 0.2503], ["Ga", "2b", 0, 0, 0.5]], "relaxed_in": "r²SCAN", "starting_structure": "a calculated one from the Alexandria database"}, "ground_state": {"method": "r²SCAN", "program": "dft", "energy_above_hull_meV_per_atom": 12, "magnetic_order": "ferrimagnetic", "kind_of_order_is_decided_in_this_method": false}, "notes_on_the_results": {"notes": ["The free electrons' plasma energy is 3.48 eV (4.0 across c and 2.2 along c). The plasmon is given for light polarised across c, where the crystal conducts best. That polarisation's ε₁ first rises through zero at 1.50 eV, but with an ε₂ of 23 that is too damped to count as a plasmon. The lowest zero that is sharp, or has little loss, is the plasmon at 15.76 eV.", "Up to 8 eV, the mean ε₂ of the transitions between bands has a local peak of 9.5 at 6.1 eV. For light polarised across c, the ε₂ of the transitions between bands is already over 1 at 0.3 eV, the lowest energy that is looked at, so no onset is given. A clear window, in which it stays under 1 just above the plasmon, is looked for only where the plasmon lies under 5 eV.", "The absorption of a small sphere of it in water has no strong, clear peak between 0.5 and 5 eV, but rises to 54 μm² per μm³ by 5 eV. The sphere's plasmon needs ε₁ near −3.5 and a small ε₂.", "From 0.33 eV to 1.47 eV, ε₁ is negative for one polarisation and positive for another, and that is the widest of several such stretches. But to count as hyperbolic it has to be larger in size than ε₂ in both, and no such range is 0.05 eV wide. Within that stretch it comes nearest at 0.44 eV, where ε is −39 + 74i across c and 29 + 57i along c.", "The remaining notes are on the crystal's structure and ground state.", "The magnetic order is undecided, since the lowest states are too close to rank with confidence."]}, "run_times": {"this_property": ["r²SCAN single point with independent-particle optics (8 atoms, 784 k-points, 392-point k-mesh for the optics, 115 bands, k·p interpolation between the k-points, spin-polarised): 2.1 min on 4 vCPUs (AMD EPYC)."]}}